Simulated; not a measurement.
{"formula": "Pd8PtAl2", "space_group": "C2/m", "property": "Bader charges", "method": {"name": "r²SCAN, with Bader's analysis of the density", "program": "our DFT code", "known_error": "In our tests on over 100 crystals, our DFT code's and VASP's mean charges of an element differed by 0.01 e in the median, and by about 0.3 e at most, in perchlorates, where our DFT code's match a calculation with all the electrons."}, "notes": ["Sites are numbered by element in the order of the structure's list, and are given only where an element's atoms differ by 0.05 e or more.", "A Bader charge is not an oxidation state: in a salt it's usually smaller, and in an alloy it also counts how the atoms share the space.", "Our own script averages the atoms' charges, and gives any maximum of the density on a bond between two like atoms of a non-metal or metalloid to those atoms.", "Electrons between the atoms, as in an electride, count as an atom's unless the density has a maximum there.", "The values leave out spin–orbit coupling."], "structure": {"cell": {"a": 13.963, "b": 3.927, "c": 6.078, "beta": 104.69}, "sites": [["Pd", "4i", 0.0918, 0, 0.4505], ["Pd", "4i", 0.183, 0, 0.9111], ["Pd", "4i", 0.2721, 0, 0.3651], ["Pd", "4i", 0.4559, 0, 0.2637], ["Pt", "2a", 0, 0, 0], ["Al", "4i", 0.3632, 0, 0.8176]], "relaxed_in": "r²SCAN", "starting_structure": "a calculated one from the Alexandria database"}, "values": {"mean_charges_e": {"Pd": -0.36, "Pt": -0.87, "Al": 1.87}, "charges_of_unlike_sites_e": {"Pd1": -0.3, "Pd2": -0.42, "Pd3": -0.42, "Pd4": -0.3}, "mean_basin_volumes_Å3": {"Pd": 16.1, "Pt": 19.0, "Al": 6.6}}, "ground_state": {"method": "r²SCAN", "program": "our DFT code", "energy_above_hull_meV_per_atom": 27, "magnetic_order": "none"}, "run_times": {"this_property": ["Our DFT code, r²SCAN single point with Bader charges (11 atoms, 600 k-points): 16 s on 16 vCPUs (AMD EPYC)."]}}